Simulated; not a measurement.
{"reaction": "SiCl2(NH2Me) → SiCl2 + MeNH2", "what": "Loss of NH2Me from dichloro(methylamine)silicon as a neutral molecule, in the gas", "ligands": {"NH2Me": "methylamine"}, "about": "Each species is calculated as one uncharged molecule in vacuum, in its lowest form found, whatever its form in a real solid, liquid or vapour. Molecules are chosen to fill series, and some have never been made.", "series": ["Loss of NH2Me from MCl2(NH2Me) as a neutral molecule, in the gas", "Loss of L from SiCl2L as a neutral molecule, in the gas"], "method": {"program": "The DFT code, in Gaussian basis sets, with all electrons and scalar relativity (X2C).", "structures": "Shapes, conformers and spins were searched with the learned potential OrbMol-v2. The lowest few of each spin were then relaxed in PBE0-D3(BJ), which also gave the harmonic vibrations. That used x2c-TZVPPall on C and H, and the energies' basis on other atoms.", "energies": "Single points on those structures, each with a search for lower electronic states, in x2c-TZVPPall (quadruple zeta from K on) with added diffuse functions, and with no counterpoise correction. Open shells are unrestricted, and so is a singlet where that lowers it. Each species has the spin that is lowest in ωB97M-V, which is the main method. ωB97M(2) is a double hybrid.", "CCSD(T)": "On restricted Hartree–Fock orbitals, in x2c-TZVPPall, plus MP2's change on going to x2c-QZVPPall with added diffuse functions. Hf to Hg instead have cc-pwCVTZ-PP and cc-pwCVQZ-PP, with core potentials. The valence is correlated, with any shells just under it, and the rest is frozen. It isn't extrapolated to a complete basis.", "thermal_terms": "An ideal gas at 1 bar, of rigid rotors with PBE0-D3(BJ)'s unscaled harmonic vibrations. The entropy of modes under about 100 cm⁻¹ is damped by Grimme's formula. Only one conformer counts, so entropies and free energies of floppy molecules are rough. All the methods share these terms, and the spin–orbit shift.", "charges_and_bond_orders": "Intrinsic charges and spin populations come from the DFT code's own form of intrinsic atomic orbitals, and bond orders are Wiberg–Mayer indices in similar orbitals.", "spin_orbit_coupling": "Only degenerate radicals' first-order lowering is counted, from their PBE0 orbitals, or for a free atom from the DFT code's built-in PBE atom."}, "check_against_measurements": "This reaction counts as unchecked, as the check had too few cases like it. On 25 measured binding enthalpies of neutral ligands (mostly CO on transition metals, and amines and ethers on group 13), ωB97M-V is off by a mean of 13 kJ/mol (12%), and misses the marks that were set beforehand.", "check_of_the_search": "Of 139 random reactions that were searched again, with 2.5 times the effort and other random starts, 0 of 263 species and 2 of 32 saddles came out over 4 kJ/mol lower. The largest fall in a barrier was 41 kJ/mol (13%). The reaction enthalpies moved by a mean of 0.1 kJ/mol (0.04%). That leaves out 1 whose repeat hadn't ended.", "products_less_reactants": {"enthalpy_at_298_K_kJ_per_mol": {"ωB97M-V": 107.1, "PBE0-D3(BJ)": 115.4, "r²SCAN-D4": 113.3, "ωB97M(2)": 108.9, "CCSD(T)": 106.5}, "agreement": "The 5 values agree on its sign. They span 9 kJ/mol, or 8% of ωB97M-V's.", "its_parts_kJ_per_mol": {"ωB97M-V electronic energy": 116.7, "spin–orbit shift": 0.0, "PBE0-D3(BJ) zero-point energy": -11.4, "heating to 298 K": 1.8}, "PBE0-D3(BJ)_entropy_at_298_K_J_per_mol_K": 156, "ωB97M-V_Gibbs_energy_at_1_bar_kJ_per_mol": {"298 K": 61, "500 K": 29, "700 K": -2}, "D3(BJ)_dispersion's_part_of_PBE0's_value_kJ_per_mol": 12.6}, "the_broken_bond_in_PBE0-D3(BJ)": {"ligand": "NH2Me", "distances_Å": {"Si–N": 2.017}, "bond_order": 0.54, "relaxed_force_constant_N_per_m": 110, "ligand's_intrinsic_charge_e": 0.3, "ligand's_Bader_charge_e": 0.04, "electronic_energy_to_part_the_unrelaxed_fragments_kJ_per_mol": 134, "their_relaxation_afterwards_kJ_per_mol": {"the rest": -7, "the ligand": -2}}, "ceilings_on_the_rate": {"method": "A rough ceiling, as no path was searched: the equilibrium constant, times the rate at which the two products would rejoin if every collision of hard spheres 5 Å across did so, and at most kT/h. A barrier to rejoining, a change of spin or the need to line up makes the real rate lower, perhaps by powers of ten. It's the forward rate alone, in the high-pressure limit, so a small molecule at a reactor's pressure can be far slower, and a surface far faster. The rates aren't checked against measurements, and an error of 10 kJ/mol changes one 8-fold at 300 °C. The methods share their entropies, whose error can be tenfold too, and isn't in the spread.", "200 °C": {"log10_of_the_rate_per_s": {"ωB97M-V": 6.3, "PBE0-D3(BJ)": 5.3, "r²SCAN-D4": 5.6, "ωB97M(2)": 6.1, "CCSD(T)": 6.3}, "spread_across_methods_in_powers_of_ten": 1.0, "in_ωB97M-V": {"set_by": "the products' parting", "ΔH_kJ_per_mol": 105, "log10_of_the_prefactor_of_exp(−ΔH/RT)_per_s": 17.9}}, "300 °C": {"log10_of_the_rate_per_s": {"ωB97M-V": 8.3, "PBE0-D3(BJ)": 7.5, "r²SCAN-D4": 7.7, "ωB97M(2)": 8.1, "CCSD(T)": 8.3}, "spread_across_methods_in_powers_of_ten": 0.8, "in_ωB97M-V": {"set_by": "the products' parting", "ΔH_kJ_per_mol": 104, "log10_of_the_prefactor_of_exp(−ΔH/RT)_per_s": 17.8}}, "400 °C": {"log10_of_the_rate_per_s": {"ωB97M-V": 9.7, "PBE0-D3(BJ)": 9.0, "r²SCAN-D4": 9.2, "ωB97M(2)": 9.5, "CCSD(T)": 9.7}, "spread_across_methods_in_powers_of_ten": 0.7, "in_ωB97M-V": {"set_by": "the products' parting", "ΔH_kJ_per_mol": 103, "log10_of_the_prefactor_of_exp(−ΔH/RT)_per_s": 17.7}}}, "species": [{"species": "SiCl2(NH2Me)", "name": "dichloro(methylamine)silicon", "formula": "CH5Cl2NSi", "spin": "singlet", "starts_relaxed": {"by the learned potential": 40, "by DFT, until clearly higher": 1}, "in_PBE0-D3(BJ)": {"bonds_to_the_centre": [{"ligand": "Cl", "count": 2, "distances_Å": {"Si–Cl": 2.15}, "bond_order": 0.85, "relaxed_force_constant_N_per_m": 173, "ligand's_intrinsic_charge_e": -0.4}, {"ligand": "NH2Me", "count": 1, "distances_Å": {"Si–N": 2.017}, "bond_order": 0.54, "relaxed_force_constant_N_per_m": 110, "ligand's_intrinsic_charge_e": 0.3}], "angles_degrees": {"Cl–Si–Cl": [100], "Cl–Si–N": [88, 89]}, "centre's_charge_e": {"intrinsic": 0.49, "Bader": 1.52}, "dipole_moment_D": 5.86, "highest_filled_level_eV": -6.38, "orbital_gap_eV": 5.55, "zero_point_energy_kJ_per_mol": 187.4, "entropy_at_298_K_J_per_mol_K": 367, "strongest_harmonic_infrared_bands_[cm⁻¹,km/mol]": [[417, 70], [436, 106], [485, 60], [1064, 85], [1250, 42]], "atoms_Å": "Si 0.000 0.000 0.000; Cl -0.492 -1.895 0.888; Cl 0.006 1.249 1.750; C 2.562 -1.307 -0.630; N 1.954 -0.374 0.329; H 2.440 -0.907 -1.635; H 3.620 -1.460 -0.422; H 2.035 -2.257 -0.565; H 2.007 -0.736 1.279; H 2.431 0.522 0.329"}}, {"species": "SiCl2", "name": "silicon dichloride", "formula": "Cl2Si", "spin": "singlet", "spins_tried": ["singlet", "triplet"], "starts_relaxed": {"by the learned potential": 14, "by DFT, until clearly higher": 6}, "in_PBE0-D3(BJ)": {"bonds_to_the_centre": [{"ligand": "Cl", "count": 2, "distances_Å": {"Si–Cl": 2.078}, "bond_order": 1.06, "relaxed_force_constant_N_per_m": 239, "ligand's_intrinsic_charge_e": -0.29}], "angles_degrees": {"Cl–Si–Cl": [101]}, "centre's_charge_e": {"intrinsic": 0.58, "Bader": 1.5}, "dipole_moment_D": 0.9, "highest_filled_level_eV": -7.79, "orbital_gap_eV": 4.89, "zero_point_energy_kJ_per_mol": 7.3, "entropy_at_298_K_J_per_mol_K": 282, "strongest_harmonic_infrared_bands_[cm⁻¹,km/mol]": [[196, 2], [512, 273]], "atoms_Å": "Si 0.000 0.000 0.000; Cl -1.897 -0.780 0.335; Cl 0.814 -1.434 -1.265"}}, {"species": "MeNH2", "name": "methylamine", "formula": "CH5N", "smiles": "CN", "spin": "singlet"}], "run_times": ["search over shapes, conformers and spins, with the learned potential OrbMol-v2, 3 runs (3 to 10 atoms): 11 to 38 s each on 4 vCPUs (AMD EPYC, Intel Xeon).", "PBE0-D3(BJ) relaxations and vibrations, in the DFT code, 3 runs (3 to 10 atoms): 18 to 85 s each on 4 vCPUs (AMD EPYC).", "single points in four functionals, with PBE0's charges and bond orders, in the DFT code, 3 runs (3 to 10 atoms): 11 to 77 s each on 4 vCPUs (AMD EPYC).", "CCSD(T) in a triple-zeta basis, and MP2 in a quadruple-zeta one, in the DFT code (10 atoms): 35 s on 16 vCPUs (AMD EPYC).", "CCSD(T) in a triple-zeta basis, and MP2 in a quadruple-zeta one, in the DFT code, 2 runs (3 to 7 atoms): 5 s each on 4 vCPUs (AMD EPYC).", "PBE0-D3(BJ) single points of the two unrelaxed fragments, in the DFT code (3 atoms): 5 s on 4 vCPUs (AMD EPYC)."]}